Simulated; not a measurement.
{"formula": "Ni4SnAs3", "space_group": "Imm2", "property": "plasma frequency and Fermi velocity", "method": {"name": "r²SCAN", "program": "The DFT code and BoltzTraP2 26.3.1", "known_error": "In our tests on 28 metals, its plasma frequencies missed the measured ones by 13% in the median and were mostly too high, most of all in the magnets Fe and FeSn, at 1.7 and 2.6 times the measured."}, "notes": ["BoltzTraP2 interpolated the bands from 770 irreducible k-points. The sums over the Fermi surface are at 300 K, without spin–orbit coupling. The plasma frequency is Drude's, unscreened. All electrons are taken to have one mean free path λ, which isn't calculated. Correlations that make electrons heavier are left out."], "values": {"plasma_frequency_eV": 5.25, "rms_fermi_velocity_1e5_m_per_s": 6.25, "resistivity_times_mean_free_path_1e-16_ohm_m2": 11.7, "lowest_plasma_frequency_eV": 4.65, "highest_plasma_frequency_eV": 5.69, "resistivity_times_mean_free_path_along_best_axis_1e-16_ohm_m2": 10.3, "resistivity_times_mean_free_path_along_worst_axis_1e-16_ohm_m2": 13.8}, "structure": {"cell": {"a": 3.649, "b": 10.171, "c": 6.341}, "sites": [["Ni", "4d", 0, 0.124, 0], ["Ni", "4d", 0, 0.3661, 0.0488], ["Sn", "2a", 0, 0, 0.3594], ["As", "2b", 0, 0.5, 0.3512], ["As", "4d", 0, 0.2654, 0.6913]], "relaxed_in": "r²SCAN", "starting_structure": "a calculated one, made by putting other elements into a structure from the Materials Project or the Crystallography Open Database and relaxing it with the learned potential PET-OMat"}, "ground_state": {"method": "r²SCAN", "program": "dft", "energy_above_hull_meV_per_atom": 11, "magnetic_order": "none"}, "notes_on_the_results": {"notes": ["The plasma frequency is 5.69 eV along a, 5.35 along c and 4.65 along b, with a root mean square of 5.25. On their own k-mesh, these sums have 0.40 states per eV and atom at the Fermi level.", "The resistivity times λ is 10.3 × 10⁻¹⁶ Ω m² along a, 11.3 along c and 13.8 along b, with a harmonic mean of 11.7."]}, "run_times": {"this_property": ["r²SCAN single point with band energies, 5 runs (8 atoms, 384 k-points): from 35 s (bands at 320 k-points) to 1.9 min (bands at 770 k-points) on 4 vCPUs, summing to 5.0 min.", "BoltzTraP2, band interpolation and Boltzmann transport, 3 runs (8 atoms, 6 bands): from 10 s (770 irreducible k-points) to 11 s (283 irreducible k-points) on 4 vCPUs (AMD EPYC), summing to 32 s.", "Together these used 22 vCPU-minutes."]}}